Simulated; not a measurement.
{"material": "amorphous SiO₂/largely crystalline HfO₂ with an oxide layer of 75% Sm and 25% Ta", "family": "dipole layers between amorphous silica and largely crystalline hafnia", "design": {"dopant": "Sm", "codopant": "Ta", "share": 25}, "added_cations_1e14_per_cm2": {"Sm": 5.44, "Ta": 1.81}, "method": "Learned potentials made this structure. NEP89 quenched the two films, and PET-MAD relaxed them, and then, with every mass set to 25 u, melted the middle of the stack at 5000 K, held it at 3200 K for 4.5 ps, cooled it to 1400 K in 9 ps and then to 100 K, and relaxed it. r²SCAN in our DFT code at 500 eV (PAW, Γ point, dipole correction) then relaxed it for up to 12 steps, towards 0.12 eV/Å. Atoms tagged 0 stayed where the potentials put them, and those tagged 2 moved as one body. The undoped stacks' and crystalline oxides' values were calculated beforehand in our DFT code, with the same PAW files. A threshold shift is the vacuum step of a blank, which is the same stack with a layer of HfO₂, less this stack's. The learned potential is poor for open 4f shells, so it melted Y in place of Sm, and only the DFT relaxation tells the two apart. There Sm is trivalent, with its 4f electrons held in the core, so their levels are left out of the gap.", "check_against_measurements": "This method missed its check: for six elements, differences between mean shifts were 0.32 V off, where 0.25 was allowed and predicting no change gives 0.44. That supports a large change's direction, and not its size. The other quantities are unchecked. No measured shift was compared for Sm.", "limits": "There is no silicon channel, gate metal or fixed charge, and the layer was put at the interface by hand. The potentials have no explicit long-range electrostatics. PET-MAD's energies favour large dipoles more than r²SCAN's do, so it probably exaggerates differences between layers. The slab's free faces can set its gap. The melt's height is fixed by an assumed volume for each oxide, which the added thickness mostly repeats.", "note": "This is one small glass. Its step scatters from glass to glass by 0.6 to 1.2 V, depending on the layer, so only the mean of many is a prediction. A state's shares are as our DFT code divides it among the atoms, and another division would give other shares.", "caution": "Some of these results are doubtful; see the notes after them.", "zero_of_the_shifts": "The blank only adds HfO₂ to HfO₂, which should shift nothing, yet its vacuum step lies 0.26 ± 0.05 V from that of the stack with no layer, for an unknown cause. So the zero of these shifts is unsure by about that much, and those from the blank were mostly more negative than the measured ones.", "threshold_shift_of_all_cells_V": {"mean": -0.351, "standard_error": 0.07, "cells": 128, "mean_from_the_stack_with_no_layer": -0.087}, "r2SCAN": {"vacuum_step_hafnia_less_silica_eV": 0.432, "slab_gap_eV": 3.45, "highest_filled_state_shares": {"O": 0.95, "Si": 0.0, "Hf": 0.05, "Sm": 0.0, "Ta": 0.0}, "lowest_empty_state_shares": {"O": 0.66, "Si": 0.31, "Hf": 0.0, "Sm": 0.02, "Ta": 0.0}, "threshold_shift_V": -2.127, "largest_force_left_eV_per_angstrom": 0.088, "dopants": {"Sm": {"effective_coordination_number": 5.86, "oxygen_bond_angstrom": 2.352, "share_of_its_oxygens_on_Si": 0.38, "share_of_its_oxygens_on_Hf": 0.62}, "Ta": {"effective_coordination_number": 4.38, "oxygen_bond_angstrom": 1.893, "share_of_its_oxygens_on_Si": 0.1, "share_of_its_oxygens_on_Hf": 0.7}}, "Si_O_Si_bridges": 44, "oxygens_on_one_Si": 8, "O_O_bonds": 0}, "structure_from_the_learned_potentials": {"cell_angstrom": [10.5, 10.5, 29.0], "elements": "O O O O O Si Si O O O O O O O Si O O Si O O O Si Si Si Si O O Si O O O Si O Si O O O O O O O Si O O O Si O Si O O Si Si O O Si O Si O O Si Si O O O Si O Si O O Si O Si O O O O Hf Hf O Hf Hf O O O O O O O O Hf O O Hf Hf O Hf O Hf Hf O O O Hf O Hf Hf O Hf O Hf O O O O Hf O Hf Hf O Hf O Hf O Hf O O O O O O O O O O O O O O O Hf Hf Hf O O Sm O O Ta O Sm O Sm O O O O Sm O O Sm O O O Ta O Sm", "tags": "0001000011000001111000010111010011111001001001101011111011010011100111102112122122111112222121222111112112221121221212221112111222121122212121121111111111111111111111", "positions_angstrom": [[8.595, 2.858, 5.088], [7.49, 2.323, 7.399], [4.572, 2.184, 7.683], [9.03, 9.218, 12.575], [8.938, 7.068, 8.34], [7.246, 3.088, 5.99], [4.482, 1.883, 6.094], [7.182, 4.684, 6.272], [2.113, 3.208, 18.329], [3.301, 2.196, 9.858], [0.291, 10.341, 7.753], [3.583, 8.041, 5.636], [9.866, 8.601, 6.047], [5.073, 6.066, 6.201], [10.054, 2.414, 5.691], [7.852, 2.637, 11.862], [0.356, 7.715, 13.919], [4.678, 1.659, 9.199], [3.676, 4.938, 9.528], [5.875, 2.416, 5.41], [7.478, 7.368, 6.238], [3.532, 6.531, 6.24], [8.811, 2.454, 8.321], [4.399, 7.85, 11.748], [6.568, 6.095, 6.775], [8.217, 3.495, 9.427], [2.323, 9.914, 10.294], [4.413, 4.82, 10.931], [2.935, 6.519, 7.761], [10.433, 7.488, 11.106], [10.207, 0.818, 5.353], [3.209, 9.513, 6.224], [2.345, 6.103, 14.384], [9.411, 8.5, 14.082], [1.41, 0.55, 16.633], [5.702, 8.248, 12.535], [9.118, 1.19, 9.269], [2.65, 5.409, 5.427], [6.499, 6.269, 8.396], [4.754, 0.057, 9.332], [4.184, 0.282, 5.849], [2.167, 3.931, 5.968], [1.098, 5.522, 9.743], [8.343, 9.506, 7.865], [10.048, 2.59, 7.301], [7.906, 6.529, 9.45], [6.014, 2.131, 9.958], [9.527, 10.202, 8.763], [6.026, 4.506, 10.816], [0.786, 3.398, 5.264], [0.75, 6.097, 14.014], [2.452, 10.094, 11.928], [9.73, 9.669, 10.257], [4.24, 8.144, 10.13], [10.494, 5.882, 10.937], [2.064, 4.099, 7.602], [3.594, 9.438, 9.368], [4.233, 6.167, 11.859], [1.741, 9.798, 5.629], [7.052, 3.208, 10.566], [8.673, 8.107, 7.071], [3.147, 9.31, 7.826], [8.94, 5.583, 10.393], [3.152, 8.705, 12.436], [9.144, 8.438, 11.154], [3.262, 2.797, 5.563], [2.335, 5.307, 8.673], [7.777, 7.804, 10.505], [3.519, 3.734, 11.85], [2.726, 2.314, 11.374], [10.452, 5.449, 15.242], [0.245, 10.005, 6.163], [3.844, 2.65, 23.845], [4.968, 2.472, 20.287], [5.644, 3.254, 13.493], [1.403, 2.65, 23.906], [8.769, 0.957, 19.788], [2.552, 4.399, 23.48], [9.052, 7.899, 21.891], [0.588, 2.028, 17.782], [10.464, 6.148, 22.381], [9.093, 9.654, 23.841], [2.084, 7.61, 19.437], [7.2, 8.273, 18.812], [7.882, 3.829, 18.065], [4.989, 9.741, 20.288], [9.838, 9.64, 20.214], [9.092, 2.654, 23.844], [6.651, 2.651, 23.898], [2.551, 0.899, 23.479], [6.332, 0.902, 22.08], [7.818, 5.962, 19.811], [7.798, 4.401, 23.472], [3.483, 7.121, 16.167], [1.402, 9.648, 23.904], [10.465, 2.651, 22.375], [9.055, 0.907, 21.888], [8.927, 4.634, 16.329], [3.678, 0.896, 19.679], [9.61, 0.488, 17.936], [5.0, 6.304, 15.09], [3.912, 8.888, 15.356], [2.551, 7.898, 23.481], [9.734, 2.572, 16.376], [0.971, 6.352, 18.293], [5.214, 6.152, 22.371], [6.328, 4.402, 22.081], [7.799, 7.9, 23.473], [7.644, 6.092, 16.827], [6.302, 2.713, 18.805], [3.804, 0.902, 21.894], [1.666, 7.954, 16.669], [6.652, 6.152, 23.897], [3.845, 9.654, 23.851], [8.895, 7.77, 19.769], [3.803, 7.905, 21.894], [3.99, 7.986, 19.752], [7.801, 0.902, 23.471], [1.08, 0.9, 22.09], [10.467, 9.649, 22.374], [10.352, 6.091, 20.183], [9.036, 4.317, 19.703], [4.493, 1.902, 17.921], [5.214, 2.651, 22.372], [7.709, 2.713, 20.286], [7.068, 0.827, 18.62], [10.162, 2.485, 19.765], [1.078, 4.402, 22.094], [1.404, 6.149, 23.912], [3.847, 6.152, 23.848], [3.473, 3.485, 15.637], [6.652, 9.652, 23.899], [5.126, 6.415, 20.146], [3.541, 9.716, 18.422], [9.049, 4.407, 21.889], [3.8, 4.405, 21.891], [9.093, 6.15, 23.852], [4.857, 7.53, 17.734], [1.08, 7.895, 22.092], [8.621, 0.721, 15.963], [5.213, 9.652, 22.375], [6.422, 6.264, 18.372], [7.091, 2.055, 15.678], [6.33, 7.902, 22.082], [1.718, 9.583, 15.071], [5.311, 4.465, 18.047], [3.315, 0.986, 12.164], [7.356, 2.788, 13.952], [8.131, 4.341, 14.458], [4.105, 4.691, 13.977], [0.427, 5.424, 12.465], [1.155, 9.509, 18.377], [8.831, 1.356, 13.917], [2.782, 5.568, 17.456], [10.091, 7.79, 18.185], [1.131, 2.341, 11.508], [9.904, 1.098, 12.055], [1.12, 10.294, 12.817], [7.067, 9.834, 15.974], [5.823, 9.721, 17.743], [8.198, 7.555, 14.352], [10.276, 4.727, 17.998], [9.826, 9.689, 15.11], [3.627, 3.718, 17.423], [1.743, 0.858, 19.39], [6.176, 8.148, 14.614]]}, "structure_after_r2SCAN": {"cell_angstrom": [10.5, 10.5, 29.0], "elements": "O O O O O Si Si O O O O O O O Si O O Si O O O Si Si Si Si O O Si O O O Si O Si O O O O O O O Si O O O Si O Si O O Si Si O O Si O Si O O Si Si O O O Si O Si O O Si O Si O O O O Hf Hf O Hf Hf O O O O O O O O Hf O O Hf Hf O Hf O Hf Hf O O O Hf O Hf Hf O Hf O Hf O O O O Hf O Hf Hf O Hf O Hf O Hf O O O O O O O O O O O O O O O Hf Hf Hf O O Sm O O Ta O Sm O Sm O O O O Sm O O Sm O O O Ta O Sm", "tags": "0001000011000001111000010111010011111001001001101011111011010011100111102112122122111112222121222111112112221121221212221112111222121122212121121111111111111111111111", "positions_angstrom": [[8.595, 2.858, 5.088], [7.49, 2.323, 7.399], [4.572, 2.184, 7.683], [9.008, 9.131, 12.526], [8.938, 7.068, 8.34], [7.246, 3.088, 5.99], [4.482, 1.883, 6.094], [7.182, 4.684, 6.272], [1.799, 2.958, 18.358], [3.18, 2.057, 9.724], [0.291, 10.341, 7.753], [3.583, 8.041, 5.636], [9.866, 8.601, 6.047], [5.073, 6.066, 6.201], [10.054, 2.414, 5.691], [7.753, 2.566, 11.832], [0.368, 7.577, 13.778], [4.629, 1.6, 9.175], [3.7, 4.893, 9.447], [5.875, 2.416, 5.41], [7.478, 7.368, 6.238], [3.532, 6.531, 6.24], [8.811, 2.454, 8.321], [4.373, 7.745, 11.765], [6.568, 6.095, 6.775], [8.163, 3.459, 9.427], [2.296, 9.806, 10.241], [4.354, 4.785, 10.89], [2.935, 6.519, 7.761], [10.404, 7.426, 11.013], [10.207, 0.818, 5.353], [3.209, 9.513, 6.224], [2.134, 5.812, 14.284], [9.411, 8.322, 13.967], [1.172, 0.474, 16.471], [5.695, 7.958, 12.57], [9.117, 1.184, 9.264], [2.65, 5.409, 5.427], [6.499, 6.269, 8.396], [4.77, 0.004, 9.327], [4.184, 0.282, 5.849], [2.167, 3.931, 5.968], [1.082, 5.491, 9.708], [8.343, 9.506, 7.865], [10.048, 2.59, 7.301], [7.877, 6.523, 9.425], [5.921, 2.138, 9.949], [9.527, 10.202, 8.763], [5.976, 4.495, 10.839], [0.786, 3.398, 5.264], [0.561, 5.929, 13.919], [2.404, 10.016, 11.863], [9.699, 9.63, 10.235], [4.26, 8.096, 10.138], [10.432, 5.819, 10.868], [2.064, 4.099, 7.602], [3.613, 9.376, 9.369], [4.049, 6.093, 11.801], [1.741, 9.798, 5.629], [6.98, 3.187, 10.559], [8.673, 8.107, 7.071], [3.147, 9.31, 7.826], [8.882, 5.541, 10.322], [3.164, 8.686, 12.431], [9.119, 8.374, 11.111], [3.262, 2.797, 5.563], [2.335, 5.307, 8.673], [7.737, 7.784, 10.47], [3.421, 3.638, 11.667], [2.624, 2.224, 11.231], [10.181, 5.243, 15.08], [0.245, 10.005, 6.163], [3.483, 2.264, 23.579], [4.66, 2.093, 19.989], [5.345, 2.705, 13.308], [1.041, 2.263, 23.64], [8.417, 0.601, 19.546], [2.19, 4.013, 23.214], [8.691, 7.512, 21.625], [0.247, 1.846, 17.641], [10.102, 5.762, 22.115], [8.731, 9.268, 23.576], [1.754, 7.199, 19.22], [6.872, 7.889, 18.547], [7.409, 3.767, 17.851], [4.658, 9.362, 20.008], [9.474, 9.261, 19.931], [8.731, 2.267, 23.578], [6.289, 2.265, 23.632], [2.19, 0.513, 23.213], [5.97, 0.515, 21.814], [7.487, 5.639, 19.64], [7.436, 4.014, 23.207], [3.223, 6.795, 15.993], [1.041, 9.261, 23.638], [10.104, 2.264, 22.109], [8.693, 0.521, 21.622], [8.616, 4.431, 16.133], [3.316, 0.534, 19.456], [9.363, 0.221, 17.739], [4.715, 5.8, 15.026], [3.933, 8.594, 15.41], [2.19, 7.512, 23.215], [9.316, 2.338, 16.232], [0.663, 5.929, 18.144], [4.852, 5.765, 22.105], [5.966, 4.015, 21.816], [7.437, 7.514, 23.207], [7.272, 5.936, 16.481], [5.956, 2.343, 18.48], [3.443, 0.515, 21.628], [1.464, 7.732, 16.387], [6.29, 5.765, 23.631], [3.483, 9.267, 23.585], [8.54, 7.417, 19.494], [3.442, 7.519, 21.628], [3.661, 7.597, 19.516], [7.44, 0.515, 23.205], [0.718, 0.514, 21.824], [10.106, 9.262, 22.109], [10.024, 5.688, 19.94], [8.669, 3.976, 19.494], [4.131, 1.491, 17.657], [4.852, 2.264, 22.106], [7.349, 2.353, 19.949], [6.808, 0.496, 18.242], [9.798, 2.144, 19.604], [0.716, 4.015, 21.828], [1.043, 5.762, 23.646], [3.486, 5.765, 23.582], [2.877, 2.977, 15.518], [6.291, 9.266, 23.633], [4.795, 6.005, 19.897], [3.106, 9.347, 18.221], [8.688, 4.021, 21.623], [3.439, 4.019, 21.625], [8.731, 5.764, 23.587], [4.54, 7.118, 17.586], [0.718, 7.509, 21.826], [8.324, 0.384, 15.869], [4.852, 9.266, 22.11], [6.111, 5.827, 18.18], [6.716, 1.696, 15.601], [5.968, 7.516, 21.816], [1.766, 9.498, 14.956], [4.92, 4.085, 17.751], [3.224, 0.935, 12.067], [7.047, 2.433, 13.893], [7.689, 4.072, 14.375], [3.774, 4.193, 13.936], [0.274, 5.285, 12.367], [0.759, 9.186, 18.126], [8.504, 1.058, 13.839], [2.443, 5.214, 17.208], [9.76, 7.304, 17.898], [1.044, 2.294, 11.391], [9.759, 1.028, 11.993], [1.056, 10.202, 12.713], [6.951, 9.404, 15.763], [5.357, 9.4, 17.376], [8.342, 7.18, 14.031], [9.972, 4.27, 17.806], [9.71, 9.47, 15.058], [3.215, 3.345, 17.272], [1.391, 0.58, 19.187], [6.299, 7.444, 14.694]]}, "notes_on_the_results": {"known_limit": "Where our DFT code holds a lanthanide's 4f shell in the core, it uses pslibrary's PAW files with an added f projector. That projector was set by agreement with VASP, so a repeat in VASP isn't wholly independent. "}, "run_times": ["melt and quench of 2 cells with the learned potential PET-MAD, 64 runs (166 atoms): 3,091 to 5,809 s each on 4 vCPUs (AMD EPYC, Intel Xeon).", "r²SCAN relaxation in our DFT code, 128 runs (166 atoms): 147 to 1,119 s each on 16 vCPUs (AMD EPYC, Intel Xeon).", "HSE06 single point in our DFT code, 4 runs (166 atoms): 480 to 665 s each on 16 vCPUs (AMD EPYC)."]}